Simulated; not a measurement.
{"material": "amorphous Si₇₂B₂₈ oxide", "family": "silicate glasses and oxynitrides", "design": {"base": "Si", "second": "B", "second_percent": 28, "third": null, "third_percent": 0, "fourth": null, "fourth_percent": 0, "nitrogen": 0}, "nominal_atomic_percent": {"B": 9.79, "O": 65.03, "Si": 25.17}, "method": "The learned potential PET-MAD-S 1.6 cooled 6 melts of about 102 atoms (starting temperature 4400 to 4500 K) at 120 K/ps, with its pressure corrected to DFT's, to 45% of their starting temperature, and then to 300 K in a few ps. r²SCAN+rVV10 then relaxed each glass's atoms and volume at 0 K. Springs kept the hot anions from pairing. So fast a quench leaves more disorder than a real glass has, and the composition may really crystallise or unmix. VASP then calculated the cells in r²SCAN+rVV10 at one k-point, without spin. A learned potential proposes how the ions follow a strain or a field, and directions in which it slides are pinned. That can leave one cell's modulus a fifth too high. The moduli are Voigt's averages, an upper bound. Neighbours are counted within 1.32 times the cation's usual distance to its three nearest anions, and their means are over the cations. The mean bond length averages each kind of bond's median. The formation energy is from the elements' crystals and molecules, with no correction. The electrons' responses are plain r²SCAN's. The spectrum is of independent electrons on a finer mesh, with the empty bands raised by HSE06's shift. Tauc's line is fitted where α is 30,000 to 200,000 per cm, and no gap is given where it ends well below the cells' lowest transitions. The index is at 633 nm, from ε∞ in a finite field, with that spectrum's dispersion.", "check_against_measurements": {"summary": "Against measurements on dense films and bulk glasses of oxides and oxynitrides, this method's mean error, and its root-mean-square error in a change, were: density 1% low and 5% (45 cases); Young's modulus 18% low and 21% (29 cases); index 1% high and 3% (34 cases); dielectric constant κ 3% low and 37% (76 cases); Tauc gap 13% low and 23% (31 cases, and 1 with no value). Over amorphous materials of all sorts, they were 1% high and 2% for 50 bond lengths, and 1% high and 13% for 53 coordination numbers. No formation energy or thermal conductivity was compared.", "properties": {"density": {"bar": "met", "least_change_taken_as_resolved": "12%"}, "Young's modulus": {"bar": "missed, with an error in a change of 21% (23% among films), against a bar of 11% and 64% for predicting no change", "least_change_taken_as_resolved": "26%"}, "refractive index": {"bar": "missed, with an error in a change of 4.1% among films, against a bar of 3.5% and 19% for predicting no change", "least_change_taken_as_resolved": "7%"}, "dielectric constant κ": {"bar": "missed, with an error in a change of 37% (45% among films), against a bar of 15% and 90% for predicting no change", "least_change_taken_as_resolved": "57%"}, "Tauc gap": {"bar": "missed, with an error in a change of 23%, against a bar of 9% and 39% for predicting no change", "least_change_taken_as_resolved": "26%"}, "mean bond length": {"bar": "missed, with an error in a change of 2.7% among films, against a bar of 2% and 22% for predicting no change", "least_change_taken_as_resolved": "4%"}, "mean coordination number": {"bar": "missed, with an error in a change of 13% (15% among films), against a bar of 10% and 69% for predicting no change", "least_change_taken_as_resolved": "17%"}}}, "density_g_per_cm3": {"mean": 2.117, "standard_error": 0.033, "cells": 6}, "youngs_modulus_gpa": {"mean": 51.808, "standard_error": 2.094, "cells": 6}, "refractive_index": {"mean": 1.469, "standard_error": 0.006, "cells": 4}, "static_dielectric_constant": {"mean": 3.754, "standard_error": 0.068, "cells": 4}, "tauc_gap_ev": {"mean": 8.072, "standard_error": 0.126, "cells": 4}, "mean_coordination": {"mean": 3.714, "standard_error": 0.004, "cells": 6}, "mean_bond_length_angstrom": {"mean": 1.562, "standard_error": 0.001, "cells": 6}, "formation_energy_ev_per_atom": {"mean": -2.855, "standard_error": 0.008, "cells": 6}, "neighbours": {"B": {"O": {"number": 2.983, "median_distance_angstrom": 1.366}}, "O": {"B": {"number": 0.452, "median_distance_angstrom": 1.366}, "Si": {"number": 1.545, "median_distance_angstrom": 1.619}}, "Si": {"O": {"number": 4.0, "median_distance_angstrom": 1.619}}}, "spectrum": {"note": "Near and below the gap it includes the defect states that so fast a quench leaves.", "photon_energy_ev": [7.1, 7.6, 8.1, 8.6, 9.1, 9.6, 10.1, 10.6, 11.1], "epsilon_2": [0.005, 0.011, 0.036, 0.113, 0.334, 0.733, 1.159, 1.378, 1.593]}, "notes_on_the_results": {"remarks": ["HSE06's highest filled and lowest empty levels at Γ, which may be a defect's, lie 7.51, 6.29, 7.06, 7.29 eV apart in the cells. It puts the six levels on each side of the gap 1.15 eV further apart, on average, than r²SCAN does.", "Tauc's line is fitted to the cells' mean r²SCAN spectrum of independent electrons, raised by that much, where α is 30,000 to 200,000 cm⁻¹. α first reaches 10,000 cm⁻¹ at 8.20 eV and 100,000 cm⁻¹ at 9.20 eV.", "The cells' own indices are 1.458, 1.475, 1.482, 1.462, and those cells' mean density is 2.161 g/cm³."]}, "run_times": ["melt and quench on the learned potential PET-MAD-S 1.6, 6 runs (100 to 103 atoms): 3,117 to 4,830 s each on 4 vCPUs (AMD EPYC, Intel Xeon).", "r²SCAN+rVV10 relaxation in VASP, 6 runs (100 to 103 atoms): 241 to 648 s each on 16 vCPUs (AMD EPYC, Intel Xeon).", "r²SCAN response to a field in VASP, 4 runs (100 to 103 atoms): 569 to 1,687 s each on 16 vCPUs (AMD EPYC, Intel Xeon).", "r²SCAN response to a field in VASP (again, by damped steps, as the Born charges had missed their sum rule), 3 runs (100 to 103 atoms): 1,011 to 1,129 s each on 16 vCPUs (Intel Xeon).", "r²SCAN+rVV10 force constants in VASP, 4 runs (100 to 103 atoms): 409 to 739 s each on 16 vCPUs (AMD EPYC, Intel Xeon).", "r²SCAN+rVV10 elastic constants in VASP, 6 runs (100 to 103 atoms): 703 to 1,034 s each on 16 vCPUs (AMD EPYC, Intel Xeon).", "HSE06 levels in VASP, 4 runs (100 to 103 atoms): 112 to 147 s each on 16 vCPUs (AMD EPYC, Intel Xeon).", "r²SCAN optical spectrum in VASP, 4 runs (100 to 103 atoms): 348 to 717 s each on 16 vCPUs (AMD EPYC, Intel Xeon)."]}